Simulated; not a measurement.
{"material": "amorphous SiO₂/largely crystalline HfO₂ with an oxide layer of 75% Sr and 25% Al", "family": "dipole layers between amorphous silica and largely crystalline hafnia", "design": {"dopant": "Al", "codopant": "Sr", "share": 75}, "added_cations_1e14_per_cm2": {"Al": 1.81, "Sr": 5.44}, "method": "Learned potentials made this structure. NEP89 quenched the two films, and PET-MAD relaxed them, and then, with every mass set to 25 u, melted the middle of the stack at 5000 K, held it at 3200 K for 4.5 ps, cooled it to 1400 K in 9 ps and then to 100 K, and relaxed it. r²SCAN at 500 eV (PAW, Γ point, dipole correction) then relaxed it for up to 12 steps, towards 0.12 eV/Å. Atoms tagged 0 stayed where the potentials put them, and those tagged 2 moved as one body. The undoped stacks' and crystalline oxides' values were calculated beforehand in the DFT code, with the same PAW files. A threshold shift is the vacuum step of a blank, which is the same stack with a layer of HfO₂, less this stack's.", "check_against_measurements": "This method missed its check: for six elements, differences between mean shifts were 0.32 V off, where 0.25 was allowed and predicting no change gives 0.44. That supports a large change's direction, and not its size. The other quantities are unchecked. Measured with Al alone, in other stacks: +40 mV for each 10¹⁴/cm² (Suarez-Segovia et al., IEEE Electron Device Letters), and +0.12 V for 0.56 nm of its oxide (Zheng et al., IEEE Transactions on Electron Devices, 2022). Measured with Sr alone, in other stacks: the most negative of five caps of unknown dose (Kirsch et al., Applied Physics Letters, 2008), whose shifts were 0.25 to 0.6 V in size (Sivasubramani et al., VLSI Symposium 2007).", "limits": "There is no silicon channel, gate metal or fixed charge, and the layer was put at the interface by hand. The potentials have no explicit long-range electrostatics. PET-MAD's energies favour large dipoles more than r²SCAN's do, so it probably exaggerates differences between layers. The slab's free faces can set its gap. The melt's height is fixed by an assumed volume for each oxide, which the added thickness mostly repeats.", "note": "This is one small glass. Its step scatters from glass to glass by 0.6 to 1.2 V, depending on the layer, so only the mean of many is a prediction. A state's shares are as the DFT code divides it among the atoms, and another division would give other shares.", "zero_of_the_shifts": "The blank only adds HfO₂ to HfO₂, which should shift nothing, yet its vacuum step lies 0.26 ± 0.05 V from that of the stack with no layer, for an unknown cause. So the zero of these shifts is unsure by about that much, and those from the blank were mostly more negative than the measured ones.", "threshold_shift_of_all_cells_V": {"mean": -0.864, "standard_error": 0.083, "cells": 128, "mean_from_the_stack_with_no_layer": -0.599}, "r2SCAN": {"vacuum_step_hafnia_less_silica_eV": 1.001, "slab_gap_eV": 2.847, "highest_filled_state_shares": {"O": 0.95, "Si": 0.0, "Hf": 0.04, "Al": 0.0, "Sr": 0.0}, "lowest_empty_state_shares": {"O": 0.64, "Si": 0.35, "Hf": 0.0, "Al": 0.0, "Sr": 0.01}, "threshold_shift_V": -2.494, "largest_force_left_eV_per_angstrom": 0.111, "dopants": {"Al": {"effective_coordination_number": 4.7, "oxygen_bond_angstrom": 1.845, "share_of_its_oxygens_on_Si": 0.1, "share_of_its_oxygens_on_Hf": 0.9}, "Sr": {"effective_coordination_number": 4.6, "oxygen_bond_angstrom": 2.516, "share_of_its_oxygens_on_Si": 0.32, "share_of_its_oxygens_on_Hf": 0.68}}, "Si_O_Si_bridges": 45, "oxygens_on_one_Si": 5, "O_O_bonds": 0}, "HSE06_on_that_structure": {"vacuum_step_hafnia_less_silica_eV": 0.923, "slab_gap_eV": 3.871}, "structure_from_the_learned_potentials": {"cell_angstrom": [10.5, 10.5, 29.0], "elements": "O Si Si O O Si Si O O Si O O Si O O O O O Si O O O O O O O O O Si O O Si O O O Si Si O O O Si O O O Si O O Si O O Si Si Si O Si O O O O Si O O Si Si Si O Si Si O O O O Hf Hf O Hf Hf O O O Hf Hf O O O O O O O O O O Hf O O O Hf Hf Hf O O O O O O Hf O Hf O O O O O O O O O Hf Hf Hf O O O Hf O O O Hf O O Hf Hf Hf O O Hf O O Hf O O Hf O Hf Al Sr O O O Al Sr Sr O O O Sr Sr O Sr O O", "tags": "10001011111010010011000010101010111011110000100001011100011010100010011012111211221212221212222112122111222112121122222121111112121121222211112211111111111111111", "positions_angstrom": [[0.746, 0.674, 12.714], [2.773, 7.508, 6.097], [5.548, 6.995, 6.901], [3.584, 1.217, 7.842], [2.43, 2.102, 9.853], [3.217, 6.475, 8.607], [10.353, 5.097, 10.651], [2.177, 1.916, 14.61], [3.938, 10.377, 10.209], [4.415, 9.994, 11.718], [8.287, 2.487, 9.263], [2.497, 7.604, 7.696], [2.201, 1.34, 13.136], [8.548, 8.969, 5.939], [0.393, 4.509, 6.675], [10.246, 8.659, 13.119], [6.854, 7.806, 7.413], [10.115, 5.268, 9.038], [3.752, 1.261, 9.411], [4.454, 8.384, 11.788], [9.142, 8.653, 8.509], [6.147, 5.694, 6.139], [2.276, 0.732, 5.709], [8.913, 0.657, 7.476], [1.283, 4.356, 10.81], [10.33, 0.14, 5.332], [8.95, 0.226, 14.09], [8.212, 4.478, 7.383], [9.9, 10.215, 12.874], [4.796, 1.503, 5.559], [9.128, 4.133, 11.183], [2.027, 4.667, 6.629], [2.988, 6.829, 10.148], [8.792, 10.248, 11.658], [5.12, 2.078, 9.798], [0.05, 9.358, 8.929], [5.289, 3.679, 9.574], [3.449, 0.264, 12.791], [6.0, 10.465, 12.022], [2.027, 7.749, 12.404], [6.69, 4.342, 6.84], [7.545, 0.778, 5.215], [4.416, 7.71, 5.944], [2.776, 3.269, 6.219], [7.395, 0.407, 11.276], [5.593, 3.934, 7.982], [2.401, 5.958, 5.661], [9.656, 5.201, 7.491], [9.346, 6.672, 6.88], [7.521, 2.017, 11.691], [8.824, 0.057, 5.944], [2.567, 3.407, 10.798], [0.542, 7.249, 12.888], [0.576, 9.493, 10.339], [1.202, 10.078, 6.037], [2.55, 5.073, 8.117], [4.798, 6.534, 8.261], [10.344, 6.396, 11.618], [3.914, 4.22, 10.27], [6.364, 1.635, 5.972], [6.589, 4.169, 10.446], [6.475, 1.238, 7.555], [7.914, 3.234, 10.661], [3.366, 1.736, 6.326], [7.773, 1.135, 8.538], [0.888, 9.844, 7.627], [3.35, 7.14, 11.712], [8.456, 7.984, 7.205], [6.737, 3.186, 5.727], [2.678, 2.736, 12.282], [7.294, 0.124, 9.692], [1.851, 8.677, 5.443], [4.67, 2.989, 19.659], [4.633, 2.046, 23.359], [6.963, 10.319, 15.937], [6.516, 0.844, 17.791], [0.986, 8.288, 19.551], [2.882, 0.898, 23.783], [5.204, 9.233, 17.746], [4.404, 6.61, 18.988], [2.88, 9.963, 22.255], [6.386, 9.962, 22.254], [8.66, 4.117, 15.629], [4.633, 3.299, 21.777], [3.135, 5.692, 16.139], [6.385, 8.589, 23.724], [9.883, 8.588, 23.735], [8.144, 8.551, 21.772], [1.836, 7.142, 18.163], [2.881, 6.15, 23.784], [6.39, 9.675, 20.201], [4.633, 0.574, 21.968], [9.88, 4.708, 22.26], [8.132, 5.827, 21.964], [6.384, 0.897, 23.782], [3.038, 9.475, 19.981], [8.168, 8.524, 19.71], [4.632, 7.296, 23.356], [2.934, 5.43, 18.071], [1.125, 8.55, 21.772], [8.135, 3.301, 21.775], [9.93, 9.74, 20.16], [6.234, 4.518, 20.199], [8.098, 9.855, 18.236], [1.132, 0.578, 21.966], [2.879, 4.71, 22.262], [4.631, 5.824, 21.969], [1.018, 3.272, 19.622], [1.139, 4.372, 17.887], [6.384, 3.338, 23.73], [6.454, 2.004, 19.601], [8.135, 0.577, 21.964], [1.143, 1.758, 18.072], [9.875, 4.478, 20.129], [1.132, 3.299, 21.78], [2.878, 8.59, 23.724], [6.383, 6.149, 23.782], [8.135, 2.044, 23.357], [6.383, 4.711, 22.259], [6.835, 4.209, 16.256], [4.634, 8.549, 21.772], [7.682, 4.627, 18.201], [1.143, 9.734, 18.225], [6.382, 8.184, 16.353], [9.887, 1.988, 19.911], [6.744, 7.226, 19.299], [2.792, 1.934, 20.069], [8.134, 7.296, 23.355], [9.746, 7.379, 19.163], [9.878, 3.336, 23.733], [9.869, 0.528, 18.463], [2.707, 0.592, 18.678], [1.129, 7.298, 23.356], [2.828, 4.466, 20.045], [9.88, 6.145, 23.784], [9.883, 9.958, 22.257], [9.882, 0.893, 23.785], [1.13, 5.825, 21.968], [4.899, 8.432, 19.584], [4.789, 4.247, 18.081], [4.466, 1.324, 18.178], [8.174, 3.228, 19.602], [2.882, 3.339, 23.735], [1.132, 2.044, 23.362], [6.065, 5.629, 18.7], [3.443, 4.275, 14.325], [5.904, 4.244, 14.435], [8.385, 8.121, 15.863], [3.968, 5.924, 12.53], [8.695, 9.859, 15.683], [6.667, 1.562, 14.26], [2.398, 7.78, 15.621], [8.381, 1.919, 17.94], [0.729, 6.507, 14.28], [5.342, 7.981, 14.781], [0.085, 2.52, 15.916], [6.19, 6.352, 13.323], [6.33, 6.198, 16.839], [9.645, 5.935, 17.189], [9.97, 0.247, 16.443], [6.24, 2.303, 16.435]]}, "structure_after_r2SCAN": {"cell_angstrom": [10.5, 10.5, 29.0], "elements": "O Si Si O O Si Si O O Si O O Si O O O O O Si O O O O O O O O O Si O O Si O O O Si Si O O O Si O O O Si O O Si O O Si Si Si O Si O O O O Si O O Si Si Si O Si Si O O O O Hf Hf O Hf Hf O O O Hf Hf O O O O O O O O O O Hf O O O Hf Hf Hf O O O O O O Hf O Hf O O O O O O O O O Hf Hf Hf O O O Hf O O O Hf O O Hf Hf Hf O O Hf O O Hf O O Hf O Hf Al Sr O O O Al Sr Sr O O O Sr Sr O Sr O O", "tags": "10001011111010010011000010101010111011110000100001011100011010100010011012111211221212221212222112122111222112121122222121111112121121222211112211111111111111111", "positions_angstrom": [[0.791, 0.59, 12.704], [2.773, 7.508, 6.097], [5.548, 6.995, 6.901], [3.584, 1.217, 7.842], [2.484, 1.924, 9.924], [3.217, 6.475, 8.607], [10.384, 5.016, 10.647], [2.377, 1.678, 14.588], [4.078, 10.229, 10.083], [4.496, 9.854, 11.618], [8.298, 2.472, 9.254], [2.497, 7.604, 7.696], [2.275, 1.204, 13.086], [8.548, 8.969, 5.939], [0.393, 4.509, 6.675], [10.284, 8.571, 12.979], [6.854, 7.806, 7.413], [10.115, 5.268, 9.038], [3.816, 1.161, 9.406], [4.505, 8.258, 11.748], [9.142, 8.653, 8.509], [6.147, 5.694, 6.139], [2.276, 0.732, 5.709], [8.913, 0.657, 7.476], [1.264, 4.185, 10.705], [10.33, 0.14, 5.332], [8.908, 0.079, 13.95], [8.212, 4.478, 7.383], [9.94, 10.124, 12.79], [4.796, 1.503, 5.559], [9.14, 4.079, 11.169], [2.027, 4.667, 6.629], [3.009, 6.739, 10.167], [8.906, 10.216, 11.505], [5.165, 2.011, 9.778], [0.05, 9.358, 8.929], [5.295, 3.62, 9.576], [3.519, 0.179, 12.627], [6.077, 10.31, 11.939], [2.112, 7.625, 12.465], [6.69, 4.342, 6.84], [7.545, 0.778, 5.215], [4.416, 7.71, 5.944], [2.776, 3.269, 6.219], [7.461, 0.326, 11.226], [5.593, 3.934, 7.982], [2.401, 5.958, 5.661], [9.656, 5.201, 7.491], [9.346, 6.672, 6.88], [7.532, 1.93, 11.655], [8.824, 0.057, 5.944], [2.573, 3.282, 10.799], [0.607, 7.167, 12.932], [0.67, 9.446, 10.303], [1.202, 10.078, 6.037], [2.55, 5.073, 8.117], [4.798, 6.534, 8.261], [10.47, 6.272, 11.647], [3.896, 4.11, 10.244], [6.364, 1.635, 5.972], [6.592, 4.109, 10.434], [6.475, 1.238, 7.555], [7.913, 3.184, 10.676], [3.366, 1.736, 6.326], [7.773, 1.135, 8.538], [0.888, 9.844, 7.627], [3.415, 7.006, 11.743], [8.456, 7.984, 7.205], [6.737, 3.186, 5.727], [2.658, 2.664, 12.301], [7.308, 0.078, 9.639], [1.851, 8.677, 5.443], [4.852, 2.832, 19.476], [4.831, 1.825, 23.169], [7.035, 10.131, 15.863], [6.697, 0.728, 17.682], [1.175, 8.121, 19.372], [3.08, 0.676, 23.593], [5.179, 9.157, 17.647], [4.687, 6.4, 18.829], [3.078, 9.742, 22.066], [6.584, 9.741, 22.064], [8.946, 4.002, 15.372], [4.831, 3.078, 21.587], [3.316, 5.523, 15.975], [6.583, 8.368, 23.534], [10.081, 8.367, 23.545], [8.342, 8.33, 21.583], [2.172, 7.01, 18.072], [3.079, 5.929, 23.594], [6.579, 9.388, 20.011], [4.831, 0.353, 21.778], [10.078, 4.487, 22.07], [8.33, 5.606, 21.774], [6.582, 0.676, 23.592], [3.208, 9.306, 19.825], [8.37, 8.318, 19.49], [4.83, 7.075, 23.166], [3.136, 5.25, 17.912], [1.323, 8.329, 21.583], [8.333, 3.08, 21.586], [10.099, 9.533, 19.956], [6.473, 4.388, 19.985], [8.27, 9.712, 18.075], [1.33, 0.356, 21.777], [3.077, 4.489, 22.072], [4.829, 5.603, 21.78], [1.22, 3.072, 19.436], [1.355, 4.205, 17.708], [6.582, 3.117, 23.54], [6.665, 1.858, 19.449], [8.333, 0.356, 21.774], [1.35, 1.565, 17.886], [10.076, 4.287, 19.941], [1.33, 3.078, 21.59], [3.076, 8.368, 23.534], [6.581, 5.928, 23.593], [8.333, 1.823, 23.168], [6.581, 4.49, 22.069], [7.134, 3.995, 16.035], [4.832, 8.328, 21.583], [7.86, 4.501, 17.951], [1.34, 9.556, 18.032], [6.485, 8.037, 16.404], [10.09, 1.796, 19.724], [6.97, 7.169, 18.606], [2.987, 1.729, 19.881], [8.332, 7.075, 23.165], [9.962, 7.22, 18.86], [10.076, 3.115, 23.544], [10.073, 0.346, 18.283], [2.932, 0.406, 18.482], [1.327, 7.076, 23.167], [3.051, 4.257, 19.849], [10.078, 5.924, 23.595], [10.081, 9.737, 22.068], [10.08, 0.672, 23.595], [1.328, 5.604, 21.779], [5.015, 8.254, 19.428], [4.994, 4.089, 17.879], [4.66, 1.246, 18.007], [8.393, 3.103, 19.407], [3.08, 3.118, 23.545], [1.33, 1.822, 23.172], [6.272, 5.429, 18.444], [3.67, 3.959, 14.354], [6.091, 3.884, 14.236], [8.418, 7.97, 15.666], [4.039, 5.792, 12.548], [8.757, 9.705, 15.556], [6.566, 1.31, 14.168], [2.818, 7.711, 15.538], [8.602, 1.793, 17.749], [0.71, 6.523, 14.372], [5.22, 7.975, 14.935], [0.227, 2.363, 15.808], [6.196, 6.238, 13.655], [6.486, 5.949, 16.315], [9.918, 5.937, 16.705], [10.1, 0.047, 16.247], [6.45, 2.136, 16.301]]}, "run_times": ["melt and quench of 2 cells with the learned potential PET-MAD, 64 runs (161 atoms): 2,512 to 5,317 s each on 4 vCPUs (AMD EPYC, Intel Xeon).", "r²SCAN relaxation, 128 runs (161 atoms): 124 to 1,238 s each on 16 vCPUs (AMD EPYC, Intel Xeon).", "HSE06 single point, 4 runs (161 atoms): 548 to 778 s each on 16 vCPUs (AMD EPYC, Intel Xeon)."]}